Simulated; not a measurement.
{"formula": "Ba2NiF6", "space_group": "I4/mmm", "property": "surface energy and band edges", "of": {"face": "(0 0 1)", "terminations": ["half a plane of Ba, with 2 F at 1.61 Å beneath it as cut", "half a plane of Ba, with F at 0.48 Å beneath it as cut"]}, "method": {"name": "r²SCAN+U (U = 2.4 eV on Ni) on a slab, with HSE06 for the band edges that are marked so", "program": "dft", "known_error": "Magnets with a gap are untested, and on ten faces of other crystals ionisation energies were on average 0.8 eV too low in r²SCAN and 0.4 eV off in HSE06, and up to 1.7 and 1.1 too low. No slab in those tests had a U."}, "notes": ["The slab was started in the crystal's magnetic order, and no other was tried at the face.", "The moments are sizes, for each element's outermost atoms, however deep those lie. Each is within a sphere whose radius is about 0.4 of its atom's shortest bond, so a change in that bond at the face changes the value by that alone.", "The cut leaves half of one plane on each side, and a face that ends in a whole plane can have very different values.", "The cut breaks 36.1 Ba–F (2.60 to 3.17 Å) bonds per nm², for the two new faces together.", "The slab's two sides differ, so its energy and stress are their means, and any pair of numbers is in the order of the terminations.", "With a U, the d or f electrons at a face may have several states, and no other was sought.", "The slab is bare and stoichiometric. A learned potential (PET-OMat) chose its cut and starting positions, from which r²SCAN+U relaxed it, with its middle held. A reconstruction may have been missed.", "The remaining notes are on the crystal's structure and ground state.", "A real form can lie above another if it is made at high pressure or temperature. DFT can also misrank two forms, as r²SCAN puts rutile above anatase, and hcp Co above bcc.", "In our tests on five chlorides and bromides, the gap in r²SCAN with a U was up to 1.5 eV too narrow. We have tested no fluoride, whose gap may be several eV too narrow.", "r²SCAN+U can choose the wrong magnetic order, or give one to a crystal that really has none."], "caution": "Some of these results are doubtful; see the notes after them.", "values": {"mean_surface_energy_J_per_m2": 0.88, "ionisation_energy_eV": [3.87, 5.86], "electron_affinity_eV": [-1.15, 0.84], "ionisation_energy_hse06_eV": [4.48, 6.51], "electron_affinity_hse06_eV": [-1.74, 0.29], "mean_tensile_surface_stress_averaged_over_directions_N_per_m": 0.2, "outer_atoms_move_out_from_slab_middle_A": [{"Ba": -0.36}, {"Ba": -0.56}], "moment_within_spheres_of_topmost_atoms_μB": [{"Ni": 1.71}, {"Ni": 1.72}], "their_moment_within_spheres_in_the_crystal_μB": [{"Ni": 1.72}, {"Ni": 1.72}]}, "structure": {"cell": {"a": 4.075, "c": 16.151}, "sites": [["Ba", "4e", 0, 0, 0.3499], ["Ni", "2a", 0, 0, 0], ["F", "4c", 0, 0.5, 0], ["F", "4d", 0, 0.5, 0.25], ["F", "4e", 0, 0, 0.1201]], "relaxed_in": "r²SCAN+U (U = 2.4 eV on Ni)", "starting_structure": "a calculated one from the Materials Project", "slab": {"atoms": 54, "thickness_A": 24.2, "surface_cell": {"a": 5.76, "b": 5.76, "gamma": 90.0}}}, "ground_state": {"method": "r²SCAN+U", "program": "dft", "energy_above_hull_meV_per_atom": 6, "magnetic_order": "antiferromagnetic"}, "notes_on_the_results": {"notes": ["Relaxed in a learned potential, the crystal itself gains a little by distorting, which may have lowered this surface energy by up to 0.04 J/m².", "The slab's lowest empty level lies 1.2 eV below the crystal's conduction band. It isn't counted as a state of the face, since it is bound by under 0.7 eV, if at all, and so probably spreads into the vacuum.", "Another cut of this face gives 0.75 J/m², as the mean of its two sides.", "The remaining notes are on the crystal's structure and ground state.", "The crystal lies 6 meV per atom above another structure of this formula, one from our own calculations in space group P-3m1."]}, "run_times": {"this_property": ["The learned potential PET-OMat, first guess at the structure, which DFT may not use (18 atoms): 12 s on 4 vCPUs (AMD EPYC).", "The learned potential PET-OMat, screening and relaxations of candidate slabs, 4 runs: from 1.7 min (at most 96 atoms, 1 face) to 5.7 min (at most 96 atoms, 8 faces) on 16 vCPUs (AMD EPYC), summing to 16 min.", "r²SCAN+U relaxation in a fixed cell, 8 runs (spin-polarised, cell with vacuum): from 30 s (54 atoms, 9 k-points, 3 steps) to 3.2 min (108 atoms, 4 k-points, 7 steps) on 16 vCPUs (AMD EPYC), summing to 9.3 min.", "r²SCAN+U single point, 13 runs (spin-polarised, cell with vacuum): from 18 s (36 atoms, 9 k-points) to 2.8 min (108 atoms, 6 k-points) on 16 vCPUs (AMD EPYC), summing to 13 min.", "r²SCAN+U single point, 4 runs (spin-polarised): from 27 s (18 atoms, 63 k-points) to 42 s (36 atoms, 9 k-points, cell with vacuum) on 4 vCPUs (AMD EPYC), summing to 2.3 min.", "r²SCAN+U single point with band energies, 4 runs (spin-polarised, cell with vacuum): from 1.7 min (54 atoms, 16 k-points, bands at 28 k-points) to 5.0 min (108 atoms, 6 k-points, bands at 17 k-points) on 16 vCPUs, summing to 13 min.", "r²SCAN+U single point with band energies, 2 runs (18 atoms, bands at 1 k-point, spin-polarised): 15 s (24 k-points) and 20 s (36 k-points) on 4 vCPUs (AMD EPYC).", "HSE06 single point with band energies (18 atoms, 24 k-points, bands at 3 k-points, spin-polarised): 31 s on 16 vCPUs (AMD EPYC).", "HSE06 single point, 4 runs (spin-polarised, cell with vacuum): from 1.9 min (36 atoms, 9 k-points) to 5.8 min (72 atoms, 4 k-points) on 16 vCPUs (AMD EPYC), summing to 14 min.", "Together these used 17 vCPU-hours.", "These runs were for 4 cuts of its faces together."]}}